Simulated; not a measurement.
{"formula": "Na6VBr8", "space_group": "Fm-3m", "property": "magnetic ground state among collinear orders", "method": {"name": "r²SCAN+U+rVV10 (U = 1 eV on V)", "program": "dft", "known_error": "On oxides and halides with a U in our tests, it told rightly whether a magnet has a net moment or is an antiferromagnet in 158 of 184, missed measured ordered moments by 0.3 μB on average, and gave an order to 10 of 11 that really have none. Its competing phases and elements may have used any of our builds. Put on one zero, their energies agreed within 0.13 meV per atom in nine of ten, but about one magnetic run in fifty ended in another state."}, "notes": ["The moments are spins alone, and a site's is that within a sphere whose radius is about 0.4 of its atom's shortest bond.", "In our tests on five chlorides and bromides, the gap in r²SCAN with a U was up to 1.5 eV too narrow."], "caution": "Some of these results are doubtful; see the notes after them.", "structure": {"cell": {"a": 11.692}, "sites": [["Na", "24d", 0, 0.25, 0.25], ["V", "4a", 0, 0, 0], ["Br", "8c", 0.25, 0.25, 0.25], ["Br", "24e", 0.2301, 0, 0]], "relaxed_in": "r²SCAN+U+rVV10 (U = 1 eV on V)", "starting_structure": "a calculated one, made by putting other elements into a structure from the Materials Project or the Crystallography Open Database and relaxing it with the learned potential PET-OMat"}, "values": {"magnetic_order": "ferromagnetic", "kind_of_order_is_decided_in_this_method": false, "net_moment_μB_per_formula_unit": 3.0, "magnetisation_T": 0.087, "site_moments_μB": {"V": 2.62}, "list_of_orders": [{"order": "spins opposed in 2/3 of the V–V pairs at 8.27 Å", "energy_meV_per_magnetic_atom": -0.3}, {"order": "spins opposed in half of the V–V pairs at 8.27 Å", "energy_meV_per_magnetic_atom": -0.2}, {"order": "parallel spins", "energy_meV_per_magnetic_atom": 0}, {"order": "no moments", "energy_meV_per_magnetic_atom": 3597}]}, "ground_state": {"method": "r²SCAN+U+rVV10", "program": "dft", "energy_above_hull_meV_per_atom": 8}, "notes_on_the_results": {"notes": ["By their coarse meshes of k-points, the list's energies can be several meV off.", "The magnetic order is undecided, since the lowest states are too close to rank with confidence. One of them has opposed spins and no net moment, and the values are for another. The spins lie 8.3 Å or more apart and hardly couple, so they would be paramagnetic at all but the lowest temperatures.", "No state is clearly lower than this one, of those found from four collinear starts. The list's distances and energies, per V, are from rougher runs with fewer k-points, on the structure relaxed from parallel spins. With the full k-points, and relaxed only where that promised a gain, the best other state lies 0.3 meV per V lower. That is so slight that parallel spins are shown by convention. The gap depends on the order: in r²SCAN+U+rVV10 and on the same k-points, another state, with opposed spins and no net moment, has a gap that is 0.08 eV wider. In the rougher runs, an opposed order at −0.2 meV per V has a gap in r²SCAN+U+rVV10 that is 0.14 eV wider than parallel spins'. In the list, the state at +3597 is a metal."]}}